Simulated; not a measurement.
{"formula": "MgCdSeS", "space_group": "R3m", "property": "Seebeck coefficient against doping and temperature", "of": {"carriers": "holes"}, "method": {"name": "Boltzmann equation at a constant relaxation time, on HSE06's bands with spin–orbit coupling, as our own script fitted them to its levels and r²SCAN's", "program": "The DFT code and BoltzTraP2 26.3.1", "known_error": "In our only tests with gaps over 1 eV in r²SCAN, on three oxides and TiCoSb, whose gaps reach 2.2 eV, it fell short of all 14 measured coefficients, typically by a third."}, "notes": ["BoltzTraP2 interpolated the bands from 120 k-points that symmetry leaves distinct, and misses further points near the edges by about 1 meV.", "Each mass is that of one parabolic band with as many holes and the same conductivity or Seebeck coefficient.", "While one sign of carrier conducts, the coefficient depends on how the relaxation time changes with energy, and not on its length. The second set of values has scattering in proportion to the density of states, which in doped crystals missed measurements by more, nearly always falling short, and sometimes had the wrong sign.", "Doping only moves the Fermi level in the static crystal's bands, which is crude at 10²¹ per cm³. Phonon drag and polarons are left out, and whether the crystal can be so doped or so heated isn't calculated.", "The remaining notes are on the crystal's structure and ground state.", "The gap in r²SCAN+rVV10 is typically 20 to 30% too narrow, by our tests."], "caution": "Some of these results are doubtful; see the notes after them.", "structure": {"cell": {"a": 4.15, "c": 20.441}, "sites": [["Mg", "3a", 0, 0, 0], ["Cd", "3a", 0, 0, 0.4907], ["Se", "3a", 0, 0, 0.8745], ["S", "3a", 0, 0, 0.3667]], "relaxed_in": "r²SCAN+rVV10", "starting_structure": "a calculated one from the Alexandria database"}, "values": {"net_doping_per_cm3": [1e+18, 1e+19, 1e+20, 1e+21], "seebeck_coefficient_microvolt_per_K": {"300 K": [475, 282, 118, 44], "600 K": [578, 381, 196, 82], "900 K": [645, 448, 258, 115]}, "seebeck_coefficient_with_scattering_by_density_of_states_microvolt_per_K": {"300 K": [398, 207, 65, 16], "600 K": [506, 310, 132, 38], "900 K": [570, 373, 186, 63]}, "seebeck_coefficient_by_axis_microvolt_per_K": {"a": {"300 K": [475, 282, 118, 43], "600 K": [578, 382, 196, 82], "900 K": [645, 448, 257, 114]}, "c": {"300 K": [442, 248, 85, 52], "600 K": [558, 362, 188, 93], "900 K": [649, 453, 270, 146]}}, "conductivity_over_relaxation_time_1e18_per_ohm_m_s": {"300 K": [0.049, 0.48, 3.9, 22], "600 K": [0.037, 0.36, 3.3, 23], "900 K": [0.03, 0.3, 2.9, 23]}, "conductivity_over_relaxation_time_by_axis_1e18_per_ohm_m_s": {"a": {"300 K": [0.072, 0.7, 5.8, 33], "600 K": [0.054, 0.53, 4.9, 34], "900 K": [0.045, 0.45, 4.2, 34]}, "c": {"300 K": [0.0031, 0.029, 0.18, 1.2], "600 K": [0.0018, 0.017, 0.14, 1.2], "900 K": [0.0014, 0.014, 0.13, 1.2]}}, "fermi_level_below_the_valence_band_top_eV": {"300 K": [-0.08, -0.02, 0.07, 0.28], "600 K": [-0.22, -0.1, 0.03, 0.27], "900 K": [-0.39, -0.21, -0.02, 0.25]}, "conductivity_mass_in_electron_masses": {"300 K": [0.57, 0.59, 0.71, 1.3], "600 K": [0.77, 0.78, 0.86, 1.2], "900 K": [0.93, 0.93, 0.98, 1.2]}, "seebeck_mass_in_electron_masses": {"300 K": [0.86, 0.88, 0.95, 1.5], "600 K": [0.96, 0.97, 1.0, 1.4], "900 K": [1.1, 1.1, 1.1, 1.4]}, "highest_power_factor_over_relaxation_time_1e10_W_per_m_K2_s": {"300 K": 5.7, "600 K": 16, "900 K": 30}, "doping_at_that_power_factor_per_cm3": {"300 K": 6e+19, "600 K": 1e+21, "900 K": 1e+21}, "seebeck_coefficient_at_that_power_factor_microvolt_per_K": {"300 K": 149, "600 K": 82, "900 K": 115}, "with_a_coefficient_of_at_least_100_microvolt_per_K": {"highest_power_factor_over_relaxation_time_1e10_W_per_m_K2_s": {"600 K": 13}, "doping_at_that_power_factor_per_cm3": {"600 K": 2e+20}, "seebeck_coefficient_at_that_power_factor_microvolt_per_K": {"600 K": 142}}, "gap_of_these_bands_eV": 2.2}, "ground_state": {"method": "r²SCAN+rVV10", "program": "dft", "energy_above_hull_meV_per_atom": 68, "magnetic_order": "none"}, "notes_on_the_results": {"notes": ["The bands are r²SCAN's, corrected by a fit to HSE06's own levels at 56 k-points. Near the edges the fit misses a point that is left out of it by about 1 meV, on average.", "The bands have a gap of 2.20 eV, against a gap of 1.81 eV in r²SCAN with spin–orbit coupling.", "Within 0.3 eV of their top, the valence bands have maxima at Γ (one valley) and at Γ (one valley, 0.23 eV lower).", "The values without an axis are for grains of all orientations side by side. It can conduct under 5% as well along c as it does at best, so the coefficient there is of little use.", "The highest power factor is sought among the dopings of 10¹⁷ to 10²¹ per cm³ that give the coefficient the carriers' own sign, and leave the Fermi level within 0.5 eV of the gap. At 600 and 900 K it is still rising at one of those limits. At 600 K its coefficient is under 100 μV/K in size, so the carriers' own conduction of heat would leave a poor thermoelectric."]}, "run_times": {"this_property": ["r²SCAN single point, 2 runs (4 atoms): 5 s (108 k-points) and 8 s (392 k-points) on 4 vCPUs (AMD EPYC).", "r²SCAN single point with band energies, 2 runs (4 atoms, 108 k-points): 4 s (bands at 68 k-points) and 4 s (bands at 3 k-points) on 4 vCPUs (AMD EPYC).", "r²SCAN+SOC single point with band energies, 5 runs (4 atoms, 108 k-points): from 9 s (bands at 3 k-points) to 19 s (bands at 48 k-points) on 4 vCPUs (AMD EPYC), summing to 63 s.", "Gaussian-process model of a hybrid's correction to the bands, 3 runs: 1 s each on 4 vCPUs (AMD EPYC), summing to 3 s.", "HSE06+SOC single point with band energies, 2 runs (4 atoms, 49 k-points, light settings): 60 s (bands at 20 k-points) and 67 s (bands at 28 k-points) on 16 vCPUs.", "BoltzTraP2, band interpolation and Boltzmann transport (4 atoms, 8 bands, 120 irreducible k-points): 14 s on 4 vCPUs (AMD EPYC).", "BoltzTraP2, band interpolation and search for valleys (4 atoms, 8 bands, 120 irreducible k-points): 15 s on 4 vCPUs (AMD EPYC).", "Together these used 42 vCPU-minutes."]}}